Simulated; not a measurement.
{"formula": "Y3Ni4P4", "space_group": "Immm", "property": "plasma frequency and Fermi velocity", "method": {"name": "r²SCAN", "program": "The DFT code and BoltzTraP2 26.3.1", "known_error": "In our tests on 28 metals, its plasma frequencies missed the measured ones by 13% in the median and were mostly too high, most of all in the magnets Fe and FeSn, at 1.7 and 2.6 times the measured."}, "notes": ["BoltzTraP2 interpolated the bands from 554 irreducible k-points. The sums over the Fermi surface are at 300 K, without spin–orbit coupling. The plasma frequency is Drude's, unscreened. All electrons are taken to have one mean free path λ, which isn't calculated. Correlations that make electrons heavier are left out."], "structure": {"cell": {"a": 3.849, "b": 3.883, "c": 22.727}, "sites": [["Y", "2a", 0, 0, 0], ["Y", "4j", 0.5, 0, 0.1494], ["Ni", "4i", 0, 0, 0.2506], ["Ni", "4j", 0.5, 0, 0.4043], ["P", "4i", 0, 0, 0.448], ["P", "4j", 0.5, 0, 0.3059]], "relaxed_in": "r²SCAN", "starting_structure": "a calculated one from the Alexandria database"}, "values": {"plasma_frequency_eV": 2.9, "rms_fermi_velocity_1e5_m_per_s": 3.54, "resistivity_times_mean_free_path_1e-16_ohm_m2": 21.5, "lowest_plasma_frequency_eV": 1.37, "highest_plasma_frequency_eV": 3.5, "resistivity_times_mean_free_path_along_best_axis_1e-16_ohm_m2": 15.6, "resistivity_times_mean_free_path_along_worst_axis_1e-16_ohm_m2": 89.2}, "ground_state": {"method": "r²SCAN", "program": "dft", "energy_above_hull_meV_per_atom": 11, "magnetic_order": "none"}, "notes_on_the_results": {"notes": ["The plasma frequency is 3.50 eV along b, 3.32 along a and 1.37 along c, with a root mean square of 2.90. On their own k-mesh, these sums have 0.39 states per eV and atom at the Fermi level.", "The resistivity times λ is 15.6 × 10⁻¹⁶ Ω m² along b, 15.6 along a and 89.2 along c, with a harmonic mean of 21.5."]}, "run_times": {"this_property": ["r²SCAN single point with band energies, 5 runs (11 atoms, 256 k-points): from 11 s (bands at 93 k-points) to 32 s (bands at 554 k-points) on 16 vCPUs (AMD EPYC), summing to 93 s.", "BoltzTraP2, band interpolation and Boltzmann transport, 3 runs (11 atoms, 6 bands): from 4 s (93 irreducible k-points) to 6 s (554 irreducible k-points) on 4 vCPUs (AMD EPYC), summing to 15 s.", "Together these used 26 vCPU-minutes."]}}